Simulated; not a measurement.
{"formula": "Sr2P2Se6", "space_group": "R-3", "property": "one free layer's structure and bands, and the energy to peel it off the crystal", "method": {"name": "r²SCAN+rVV10, with HSE06 for the gap that is marked so", "program": "dft", "known_error": "In our tests its exfoliation energies lay within the wide scatter of measurements for three crystals and 35% under the one measurement for a fourth, the gaps of 11 monolayers were on average a fifth narrower than tunnelling spectra give on a substrate (which itself narrows them), and the ionisation energies of three dichalcogenides were within 0.15 eV of the usual values on a substrate, so that with the narrow gaps their affinities came out 0.4 to 0.6 eV too large, while wide-gap BN's ionisation energy was 1.5 eV too small. Those tests were all without HSE06."}, "notes": ["The layer's values leave out spin–orbit coupling.", "The shortest contact between the crystal's layers is Se–Se.", "The layer was relaxed with about 14 Å of vacuum between its images, keeping its symmetry, and wasn't tested for distortions or unstable vibrations. Its cell is converged to about 0.3% by its stress, with any steps made between relaxations in fixed cells.", "The space group and the ground state are the bulk crystal's, as are the sizes of the errors in the later notes, though their warnings about the method hold for the layer too.", "The remaining notes are on the crystal's structure and ground state.", "The gap in r²SCAN+rVV10 is typically 20 to 30% too narrow, by our tests."], "caution": "Some of these results are doubtful; see the notes after them.", "values": {"exfoliation_energy_meV_per_Å2": 14.6, "exfoliation_energy_meV_per_atom": 61, "layer_band_gap_eV": 2.78, "layer_gap_is_direct": false, "layer_least_direct_gap_eV": 3.01, "layer_valence_top_at": "M", "layer_conduction_bottom_at": "Γ", "layer_band_gap_hse06_eV": 3.35, "layer_ionisation_energy_eV": 6.2, "layer_electron_affinity_eV": 3.42, "layer_magnetic_order": "none", "layer_thickness_between_outermost_nuclei_Å": 3.46, "layer_strain_when_freed_percent": -0.4, "layer_spacing_in_the_crystal_Å": 6.68, "shortest_contact_between_layers_Å": 3.83}, "structure": {"free_layer": {"layer_group_in_its_standard_setting": "p-3", "cell": {"a": 6.938, "b": 6.938, "gamma": 120.0}, "columns": ["element", "x", "y", "height_Å"], "atoms": [["Sr", 0.3333, 0.6667, -0.781], ["Sr", 0.6667, 0.3333, 0.781], ["P", 0.0, 0.0, -1.12], ["P", 0.0, 0.0, 1.12], ["Se", 0.3408, 0.0993, -1.728], ["Se", 0.7585, 0.6592, -1.728], ["Se", 0.9007, 0.2415, -1.728], ["Se", 0.0993, 0.7585, 1.728], ["Se", 0.2415, 0.3408, 1.728], ["Se", 0.6592, 0.9007, 1.728]], "relaxed_in": "r²SCAN+rVV10"}, "bulk_crystal": {"cell": {"a": 6.963, "c": 20.045}, "sites": [["Sr", "6c", 0, 0, 0.2091], ["P", "6c", 0, 0, 0.4446], ["Se", "18f", 0.0063, 0.4334, 0.7478]], "relaxed_in": "r²SCAN+rVV10", "starting_structure": "a guess, made by putting other elements into another crystal's structure, and relaxing or resizing it with learned potentials"}}, "ground_state": {"method": "r²SCAN+rVV10", "program": "dft", "energy_above_hull_meV_per_atom": 88, "magnetic_order": "none"}, "notes_on_the_results": {"notes": ["Where the edges lie is less sure than the gap, since other valleys may come close.", "In HSE06, by the DFT code, at the same positions and without spin–orbit coupling, the layer's gap is 3.35 eV, indirect by 0.26 eV. The crystal's gap in HSE06 is 3.02 eV.", "The remaining notes are on the crystal's structure and ground state.", "The crystal lies 88 meV per atom above another structure of this formula, a measured one (COD 1536185) in space group P2_1/c."]}, "run_times": {"this_property": ["r²SCAN+rVV10 single point, 9 runs (10 atoms): from 9 s to 19 s (both of those: 4×4×4 k-mesh) on 4 vCPUs (AMD EPYC), summing to 1.9 min.", "r²SCAN+rVV10 relaxation in a fixed cell, 3 runs (10 atoms, 16 k-points, cell with vacuum): from 7 s (4 steps) to 10 s (5 steps) on 16 vCPUs, summing to 26 s.", "r²SCAN+rVV10 single point with band energies, 4 runs (10 atoms, 16 k-points, cell with vacuum): from 19 s to 21 s (both of those: bands at 15 k-points) on 4 vCPUs (AMD EPYC), summing to 81 s.", "r²SCAN+rVV10 single point with band energies (10 atoms, 16 k-points, bands at 17 k-points, cell with vacuum): 10 s on 16 vCPUs (AMD EPYC).", "HSE06 single point with band energies, 2 runs (10 atoms, bands at 2 k-points): 21 s (50 k-points) and 28 s (12 k-points, cell with vacuum) on 16 vCPUs (AMD EPYC).", "Together these used 36 vCPU-minutes."]}}